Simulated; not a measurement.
{"formula": "NbSn2", "space_group": "Fddd", "property": "surface energy and work function", "of": {"face": "(0 1 1)", "termination": "Sn, with Nb at 0.39 Å, Sn at 0.75 Å, Sn at 2.19 Å and Nb at 2.55 Å beneath it as cut"}, "method": {"name": "r²SCAN on a slab", "program": "dft", "known_error": "In our r²SCAN tests, work functions were 0.2 eV too low on average and up to 0.7 (37 faces of 16 crystals), and five elements' mean surface energies within 21% of measurement; compounds' are untested."}, "notes": ["The surface stress is rough: in our test on one face of a metal, it went from 0.8 to 1.9 N/m with the mesh and the thickness.", "The cut breaks 29.2 Sn–Sn (3.18 to 3.66 Å), 13.0 Nb–Sn (2.95 to 2.96 Å) and 3.2 Nb–Nb (2.85 Å) bonds per nm², for the two new faces together.", "The slab is bare and stoichiometric. A learned potential (PET-OMat) chose its cut and starting positions, from which r²SCAN relaxed it. A reconstruction may have been missed, and no other thickness was tried.", "The values leave out spin–orbit coupling."], "caution": "The crystal's structure or ground state is in some doubt; see the notes after the results.", "structure": {"origin_choice": 2, "cell": {"a": 5.701, "b": 9.873, "c": 19.209}, "sites": [["Nb", "16g", 0.125, 0.125, 0.2523], ["Sn", "16f", 0.125, 0.2932, 0.125], ["Sn", "16g", 0.125, 0.125, 0.5422]], "relaxed_in": "r²SCAN", "starting_structure": "a measured one from the Crystallography Open Database", "slab": {"atoms": 36, "thickness_A": 13.2, "surface_cell": {"a": 5.7, "b": 10.8, "gamma": 90.0}}}, "values": {"surface_energy_J_per_m2": 1.07, "work_function_eV": 4.17, "tensile_surface_stress_averaged_over_directions_N_per_m": 1.3, "outer_atoms_move_out_from_slab_middle_A": {"Sn": -0.09}}, "ground_state": {"method": "r²SCAN", "program": "dft", "energy_above_hull_meV_per_atom": 0, "magnetic_order": "none"}, "notes_on_the_results": {"notes": ["The remaining notes are on the crystal's structure and ground state.", "Only estimates put some other structures of this formula higher, so one may still be lower. They rest on stored DFT results in the DFT code's r²SCAN+rVV10, shifted by a fit to the scale of the DFT code's r²SCAN. Only the shift depends on structures that a learned potential relaxed."]}, "run_times": {"this_property": ["The learned potential PET-OMat, first guess at the structure, which DFT may not use (12 atoms): 10 s on 4 vCPUs (AMD EPYC).", "The learned potential PET-OMat, screening and relaxations of candidate slabs, 3 runs (at most 112 atoms): from 39 s (1 face) to 5.7 min (14 faces) on 16 vCPUs, summing to 7.3 min.", "r²SCAN relaxation in a fixed cell, 5 runs (cell with vacuum): from 2.1 min (24 atoms, 49 k-points, 5 steps) to 13 min (36 atoms, 28 k-points, 7 steps) on 16 vCPUs (AMD EPYC), summing to 32 min.", "r²SCAN single point, 8 runs: from 21 s (12 atoms, 700 k-points) to 4.2 min (36 atoms, 60 k-points, cell with vacuum) on 16 vCPUs, summing to 14 min.", "Together these used 14 vCPU-hours.", "These runs were for 5 cuts of its faces together."]}}